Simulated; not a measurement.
{"property": "core-level binding energies and their shifts (XPS)", "surface": "bare AlN(10-10)", "species": "BCl3 (boron trichloride), after a reaction on the surface. It is split into BCl2 (bonded to the surface's Al and N) and Cl (bonded to the surface's Al). Within the adsorbate 1 B–Cl bond opened.", "structure_from": "r²SCAN+rVV10 in our DFT code relaxed it, after a search with a learned potential. That search was for the whole adsorbate and met this product on the way, so other products may lie lower, and the barrier to it wasn't calculated. In that functional it lies at -3.95 eV from the clean slab and the free adsorbate.", "series": ["Core levels of the products of the adsorption of chlorinating gases on bare AlN(10-10), changing the gas", "Core levels of the products of the adsorption of BCl3 on the bare nonpolar faces of hexagonal semiconductors, changing the compound", "Core levels of the products of the adsorption of BCl3 on AlN(10-10), changing how the surface is ended"], "slab": "The slab was cut from the bulk crystal, with 4 bilayers and a bare, relaxed back. The lowest 2 are held. Here its cell has 48 Al, 48 N, B and 3 Cl in all, on 0.93 nm², which makes 1.08 of the added species per nm².", "definition": "A binding energy is the energy that takes one electron out of that atom's core shell, with the other electrons relaxed and the nuclei held, as in the main line of an X-ray photoelectron spectrum (XPS). It counts from the clean face's vacuum level, with the substrate's own lines held where they are on the clean face, as spectra are aligned in practice. A measured spectrum counts from the sample's Fermi level, and so lies several eV lower, so it's the distances between the lines here, the substrate's included, that compare with one. A shift is this line less the other, so that a positive one is a higher binding energy. Its initial-state part is the change in the depth of the shell's Kohn–Sham level without a hole, and its final-state part is the rest, which is negative where the hole is better screened. Satellites, multiplets and vibrations are left out.", "method": "Plane-wave PAW DFT in VASP 6.6.1, in r²SCAN, HSE06 and PBEsol, all on that one structure, with a cutoff of 450 eV, real-space projectors, Gaussian smearing of 0.05 eV, the Γ point, and the Coulomb kernel cut off across the vacuum. The PAW files are Al_GW, N_GW, B and Cl_GW. Each energy is the difference of two self-consistent total energies, with and without the hole (ΔSCF). The hole is spherical and has no spin, and the rest of the core is frozen. The runs have no spin. The electron leaves the slab. Our own classical correction turns the thin slab, with a hole in every cell, into a thick solid with one hole. It treats the hole as a charge in a layered dielectric (after Komsa and Pasquarello, Phys. Rev. Lett. 110, 095505, 2013), whose permittivity is the slab's own answer to a field in r²SCAN. With a hole the bands' fillings are held, with few or no empty bands, so VASP's warnings of too few bands and of their order are expected. The energy is minimised until a step gains under 3 meV, or for at most 16 steps (twice, if those still gain over 30), in PBEsol from the ground state's orbitals, and then in each other functional from the last one's. That aims at the state which grows out of the ground state, though where the hole pulls an empty level down, electrons can drift into it. Charges are Bader's, from critic2, and count the hole's own. They're only a rough guide to a shift, since a hole makes its atom's basin swell, and the border between two atoms of one element moves easily. So a species' gain of Bader electrons overstates what the hole draws from the slab, most of all where its atom is bonded to the surface. A bond here is a distance within about 0.4 Å of the sum of two covalent radii.", "scale": "The calculation gives only differences, so each functional is made to match one measured line of each element, which no shift depends on: B 1s at 199.98 eV in BCl3 gas (as given by Beach, 1985); Cl 2p3/2 at 207.39 eV in HCl gas (as given by Beach, 1985); Al 2p3/2 at 72.7 eV from the Fermi level in aluminium (as given by Preobrajenski et al., 2021), with HSE06 made to match r²SCAN on AlCl3 gas instead; N 1s at 405.52 eV in NH3 gas (as given by Jana and Herbert, 2023). ", "known_errors": "Our lab check was on OH, water and small molecules on oxides, half of them on TiO₂. r²SCAN missed 14 measured shifts between two lines of one element in one sample by 0.30 eV on average, or 11% of their mean size (HSE06 by 0.31 eV and PBEsol by 0.29 eV), and by 1.1 at most, and had the right sign in 14 of the 14 of 0.2 eV or more. It missed 4 distances between lines of unlike elements by 0.34 eV on average, or 0.16% (HSE06 by 0.26 eV and PBEsol by 0.53 eV), and by 0.5 at most. That met our own marks. It had no case like this one, with such a species on this sort of substrate, so these values' errors may be larger. The scale of Al is set in a metallic crystal, and carries over to other materials less well. On such scales r²SCAN's binding energies of gases were off from measurements by -0.1 to +0.1 eV for Sn, -1.2 to -0.3 eV for Ti, -1.1 to -0.3 eV for Cr, +0.3 to +0.4 eV for Fe and +0.2 to +0.9 eV for Co (at most 0.3%), and no other element was tested. A distance between such a line and another element's has that error too, and shifts between like compounds should be surer. On the molecules by which we chose the PAW files, r²SCAN's shifts differed on average from those of all-electron PySCF, whose whole core relaxes, by 0.10 eV for B (3%; 5 molecules; 0.12 eV in the final-state part alone), 0.09 eV for Cl (3%; 7 molecules; 0.03 eV in the final-state part alone), 0.15 eV for Al (6%; 6 molecules; 0.09 eV in the final-state part alone) and 0.04 eV for N (1%; 8 molecules; 0.02 eV in the final-state part alone). In tests on a few insulators and semiconductors, a line moved by 0.03 eV on average and 0.16 at most with the holes twice as far apart, at the same coverage (21 holes, in PBEsol); by 0.03 eV on average and 0.10 at most with a thicker slab (9 holes, in PBEsol); by 0.01 eV on average and 0.08 at most with a finer k-mesh (15 holes, in PBEsol); by 0.03 eV on average and 0.13 at most with a cutoff of 600 eV and exact projectors (9 holes, in r²SCAN). Between our thin slabs of one compound, the distance of the substrate's own lines from each other varies by up to about 0.4 eV (0.7 in SrTiO₃). No shift of a surface species from a free molecule was checked against measurements, and such a one also has the error of the face's vacuum level. The lines are for this coverage, and include the field of the species in the other cells. In three PBEsol tests outside metals, a quarter of the coverage moved a line by 0.14 to 0.37 eV, or 14 to 27% of the species' change to the vacuum level. A line also depends on its structure: bonds 0.02 Å shorter moved one molecule's Hf 4f by 0.22 eV.", "substrate": {"about": "Its own lines are of a hole on one atom near the clean slab's middle, which is only 4 Å under its outermost atoms, moved by their initial-state shifts to the mean of that element's atoms there.", "binding_energy_eV": {"Al 2p3/2": {"r²SCAN": 77.53, "HSE06": 77.4, "PBEsol": 77.48}, "N 1s": {"r²SCAN": 401.11, "HSE06": 401.12, "PBEsol": 401.35}}, "electronic_permittivity_in_the_slab's_middle_in_r²SCAN": 4.3, "change_of_the_vacuum_level_from_the_clean_face's_in_r²SCAN_eV": 0.31}, "lines": [{"line": "B 1s", "atom": "B1", "which_is": "B in BCl2, bonded to 2 Cl, and to N of the surface", "atoms_like_it_with_itself": 1, "bond_lengths_ang": {"Cl": [1.79, 1.82], "surface N": [1.38]}, "height_over_the_clean_face's_outermost_heavy_atom_ang": 1.3, "rerun": "So r²SCAN and HSE06 were run again from r²SCAN's own ground state, which stops sooner, with less of that transfer, and those are the values here. Where a transfer is real, the first value may be the better one. PBEsol's correction for the images takes the new dipole too. At first r²SCAN gave 197.85 eV.", "doubt": "Its energy was slow to settle, probably as electrons drifted into a level that the hole pulls down. So every functional's value may include some or all of that transfer, and a measured line may be split, or lie higher. ", "binding_energy_eV": {"r²SCAN": 198.06, "HSE06": 198.09, "PBEsol": 197.99}, "shifts": [{"from": "free BCl3's B bonded to 3 Cl", "eV": {"r²SCAN": -1.92, "HSE06": -1.89, "PBEsol": -1.99}, "initial-state_part_in_r²SCAN_eV": -0.23, "final-state_part_in_r²SCAN_eV": -1.69}], "in_r²SCAN": {"bader_charge_without_and_with_the_hole_e": [2.11, 0.89], "species'_gain_of_bader_electrons_with_the_hole": 0.99, "correction_for_the_hole's_images_already_included_eV": 3.45}}, {"line": "Cl 2p3/2", "atom": "Cl2", "which_is": "Cl, bonded to Al of the surface", "atoms_like_it_with_itself": 1, "bond_lengths_ang": {"surface Al": [2.16]}, "height_over_the_clean_face's_outermost_heavy_atom_ang": 2.2, "binding_energy_eV": {"r²SCAN": 202.96, "HSE06": 202.88, "PBEsol": 203.02}, "shifts": [{"from": "free BCl3's Cl bonded to B", "eV": {"r²SCAN": -3.92, "HSE06": -4.01, "PBEsol": -3.84}, "initial-state_part_in_r²SCAN_eV": -2.48, "final-state_part_in_r²SCAN_eV": -1.44}], "in_r²SCAN": {"bader_charge_without_and_with_the_hole_e": [-0.84, -0.01], "species'_gain_of_bader_electrons_with_the_hole": 0.15, "correction_for_the_hole's_images_already_included_eV": 3.67}}, {"line": "Cl 2p3/2", "atom": "Cl3", "which_is": "Cl in BCl2, bonded to B, and to Al of the surface", "atoms_like_it_with_itself": 1, "bond_lengths_ang": {"B": [1.82], "surface Al": [2.52]}, "height_over_the_clean_face's_outermost_heavy_atom_ang": 2.4, "binding_energy_eV": {"r²SCAN": 206.26, "HSE06": 206.24, "PBEsol": 206.18}, "shifts": [{"from": "free BCl3's Cl bonded to B", "eV": {"r²SCAN": -0.61, "HSE06": -0.65, "PBEsol": -0.69}, "initial-state_part_in_r²SCAN_eV": 1.04, "final-state_part_in_r²SCAN_eV": -1.65}], "in_r²SCAN": {"bader_charge_without_and_with_the_hole_e": [-0.73, -0.01], "species'_gain_of_bader_electrons_with_the_hole": 0.23, "correction_for_the_hole's_images_already_included_eV": 3.62}}, {"line": "Cl 2p3/2", "atom": "Cl4", "which_is": "Cl in BCl2, bonded to B", "atoms_like_it_with_itself": 1, "bond_lengths_ang": {"B": [1.79]}, "height_over_the_clean_face's_outermost_heavy_atom_ang": 2.2, "binding_energy_eV": {"r²SCAN": 206.27, "HSE06": 206.25, "PBEsol": 206.17}, "shifts": [{"from": "free BCl3's Cl bonded to B", "eV": {"r²SCAN": -0.61, "HSE06": -0.64, "PBEsol": -0.7}, "initial-state_part_in_r²SCAN_eV": 1.02, "final-state_part_in_r²SCAN_eV": -1.63}], "in_r²SCAN": {"bader_charge_without_and_with_the_hole_e": [-0.73, -0.01], "species'_gain_of_bader_electrons_with_the_hole": 0.23, "correction_for_the_hole's_images_already_included_eV": 3.6}}, {"line": "Al 2p3/2", "atom": "Al5", "which_is": "surface Al bonded to 3 N, and to Cl of the species", "atoms_like_it_with_itself": 1, "bond_lengths_ang": {"N": [1.82, 1.91, 1.93], "species Cl": [2.16]}, "height_over_the_clean_face's_outermost_heavy_atom_ang": 0.1, "binding_energy_eV": {"r²SCAN": 77.7, "HSE06": 77.58, "PBEsol": 77.63}, "shifts": [{"from": "the substrate's own line", "eV": {"r²SCAN": 0.17, "HSE06": 0.18, "PBEsol": 0.14}, "initial-state_part_in_r²SCAN_eV": 0.01, "final-state_part_in_r²SCAN_eV": 0.16}], "in_r²SCAN": {"bader_charge_without_and_with_the_hole_e": [2.4, 2.66], "correction_for_the_hole's_images_already_included_eV": 3.38}}, {"line": "Al 2p3/2", "atom": "Al6", "which_is": "surface Al bonded to 3 N, and to Cl of the species", "atoms_like_it_with_itself": 1, "bond_lengths_ang": {"N": [1.8, 1.82, 1.92], "species Cl": [2.52]}, "height_over_the_clean_face's_outermost_heavy_atom_ang": -0.1, "binding_energy_eV": {"r²SCAN": 79.32, "HSE06": 79.27, "PBEsol": 79.15}, "shifts": [{"from": "the substrate's own line", "eV": {"r²SCAN": 1.79, "HSE06": 1.86, "PBEsol": 1.67}, "initial-state_part_in_r²SCAN_eV": 1.69, "final-state_part_in_r²SCAN_eV": 0.1}], "in_r²SCAN": {"bader_charge_without_and_with_the_hole_e": [2.39, 2.56], "correction_for_the_hole's_images_already_included_eV": 3.32}}, {"line": "N 1s", "atom": "N7", "which_is": "surface N bonded to 3 Al, and to B of the species", "atoms_like_it_with_itself": 1, "bond_lengths_ang": {"Al": [1.92, 1.95, 1.96], "species B": [1.38]}, "height_over_the_clean_face's_outermost_heavy_atom_ang": 0.0, "binding_energy_eV": {"r²SCAN": 402.9, "HSE06": 402.93, "PBEsol": 403.03}, "shifts": [{"from": "the substrate's own line", "eV": {"r²SCAN": 1.8, "HSE06": 1.81, "PBEsol": 1.68}, "initial-state_part_in_r²SCAN_eV": 1.36, "final-state_part_in_r²SCAN_eV": 0.44}], "in_r²SCAN": {"bader_charge_without_and_with_the_hole_e": [-2.34, -1.77], "correction_for_the_hole's_images_already_included_eV": 3.41}}], "agreement_of_the_functionals": {"shifts_whose_sign_they_agree_on": 7, "shifts_whose_sign_they_disagree_on": 0, "their_mean_span": "0.11 eV, or 7% of the shifts' mean size"}, "clean_face's_top_atoms'_binding_energies_in_r²SCAN_eV": ["N bonded to 3 Al, 0.0 Å deep: 400.17", "Al bonded to 3 N, 0.2 Å deep: 78.31", "Al bonded to 4 N, 0.8 Å deep: 77.14", "N bonded to 4 Al, 0.8 Å deep: 401.69"], "structure": {"about": "In Å, with z along the outward normal. The atoms with lines are numbered, and the rest of the species and the slab's nearest atoms follow.", "cell_ang": [[10.556, 0.0, 0.0], [-4.685, 8.773, 0.0], [0.0, 0.0, 22.0]], "atoms": ["B1 0.00 0.00 0.00", "Cl2 -1.73 -3.85 0.82", "Cl3 0.80 -1.29 1.01", "Cl4 -0.77 1.39 0.82", "Al5 -1.89 -3.21 -1.23", "Al6 0.94 -1.90 -1.44", "N7 0.06 -0.19 -1.36", "N -0.21 -3.09 -2.15", "N 2.57 -1.62 -2.19", "N -2.70 -1.59 -1.38", "N -2.89 -4.54 -2.18", "Al 1.18 1.15 -2.22", "Al -1.69 -0.40 -2.23", "Al 9.06 2.70 -1.46", "Al -4.33 -1.85 -2.12", "Al 6.58 4.00 -2.10", "Al -0.47 -2.57 -3.98", "N 8.23 4.26 -1.35", "Al 9.36 5.47 -2.12", "Al 2.28 -1.09 -4.03", "N 1.38 0.58 -4.00", "N 8.09 1.31 -2.20", "N -1.32 -0.87 -4.01", "Al -4.59 -4.63 -1.52", "N 10.78 2.76 -2.17", "N 2.75 1.28 -1.34", "Al 3.87 2.57 -2.09", "Al -3.18 -4.00 -3.99", "Al 3.61 -0.25 -1.56", "N 5.54 2.70 -1.39", "N 1.18 -2.34 -4.88"]}, "run_times": ["the ground state of a slab in VASP, in PBEsol and then r²SCAN and then HSE06, with its answer to a field (100 atoms): 455 s on 16 vCPUs (AMD EPYC).", "a core hole of a slab in VASP, in PBEsol and then r²SCAN and then HSE06, 7 runs (100 atoms): 278 to 542 s each on 16 vCPUs (AMD EPYC, Intel Xeon).", "a core hole of a slab in VASP, in r²SCAN and then HSE06 (100 atoms): 473 s on 16 vCPUs (Intel Xeon)."]}